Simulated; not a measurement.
{"formula": "CdV2O6", "space_group": "C2/m", "property": "elastic stiffness", "method": {"name": "r²SCAN, from the stresses under strains of about 1% with the atoms relaxed, at 0 K", "program": "dft", "known_error": "In our tests of r²SCAN on semiconductors and insulators without moments, the bulk modulus was typically 6% from the measured one (167 crystals), and the shear modulus 4%, mostly too high (57)."}, "notes": ["The constants are the independent ones, in Voigt's notation, with x along a and y in the plane of a and b.", "The first three moduli are a polycrystal's, as Hill's means of Reuss's and Voigt's bounds, and they give the sound speeds and the Debye temperature. The hydrostatic bulk modulus is a single crystal's, in the limit of zero pressure. The minimum conductivity is Cahill's estimate of what vibrations alone would carry in the same solid fully disordered, at high temperature, and isn't the crystal's.", "An elastically stable crystal can still have unstable vibrations.", "The remaining notes are on the crystal's structure and ground state.", "In our tests on thirteen oxides of pentavalent V, the gap in r²SCAN was from 13% narrower than the measured one to 30% wider, and more often wider."], "caution": "Some of these results are doubtful; see the notes after them.", "structure": {"cell": {"a": 9.895, "b": 3.593, "c": 7.074, "beta": 102.87}, "sites": [["Cd", "2a", 0, 0, 0], ["V", "4i", 0.2346, 0, 0.674], ["O", "4i", 0.0844, 0, 0.7325], ["O", "4i", 0.2477, 0, 0.3963], ["O", "4i", 0.3605, 0, 0.8777]], "relaxed_in": "r²SCAN", "starting_structure": "a calculated one from the Materials Project"}, "values": {"bulk_modulus_GPa": 38.9, "shear_modulus_GPa": 28.9, "young_modulus_GPa": 69.5, "poisson_ratio": 0.2, "elastically_stable": true, "elastic_constants_GPa": {"C11": 47.4, "C12": 15.8, "C13": 21.6, "C22": 202, "C23": 51.1, "C33": 77.3, "C44": 51.1, "C55": 30.2, "C66": 20.4, "C15": -22.2, "C25": -4.4, "C35": -24.3, "C46": 11.1}, "density_g_per_cm3": 4.2, "hydrostatic_bulk_modulus_GPa": 21.9, "bulk_modulus_bounds_GPa": [21.9, 56.0], "shear_modulus_bounds_GPa": [21.6, 36.2], "universal_anisotropy_index": 4.9, "bulk_over_shear_modulus": 1.35, "young_moduli_along_x_y_z_GPa": [30.3, 159, 46.5], "linear_compressibilities_along_x_y_z_per_TPa": [30.5, -0.7, 15.9], "longitudinal_sound_speed_km_per_s": 4.29, "transverse_sound_speed_km_per_s": 2.62, "mean_sound_speed_km_per_s": 2.9, "debye_temperature_K": 361, "minimum_lattice_thermal_conductivity_W_per_m_K": 0.93}, "measured": ["Measured: density 4280 kg/m³."], "ground_state": {"method": "r²SCAN", "program": "dft", "energy_above_hull_meV_per_atom": 0, "magnetic_order": "none"}, "notes_on_the_results": {"notes": ["The crystal is so anisotropic that its polycrystal's moduli are only a rough guide."]}, "run_times": {"this_property": ["r²SCAN relaxation in a fixed cell for the elastic constants, 9 runs (9 atoms, 162 k-points): from 6 s (1 step) to 15 s (6 steps) on 16 vCPUs (AMD EPYC), summing to 1.7 min."]}}